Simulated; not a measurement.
{"formula": "Cs2PoF6", "space_group": "P-3m1", "property": "spin–orbit splittings at the band edges", "method": {"name": "r²SCAN with spin–orbit coupling", "program": "dft", "known_error": "In our tests on 11 semiconductors with no atom heavier than tellurium, r²SCAN's split-off energies were typically 5% under the measured ones (in Carrier and Wei, arXiv:cond-mat/0403409), while its gaps are usually too narrow, and its spin splittings have had only one test against measurement (Sakano et al., arXiv:1205.3005)."}, "notes": ["The bands, and so the gap, were made self-consistent with spin–orbit coupling, with no atom moved.", "The crystal has an inversion, which with time reversal keeps every level twofold, so no band's spins are split.", "The remaining notes are on the crystal's structure and ground state.", "Nearly all the compounds of Po from which the hull is built are copies of like elements' compounds, so a missing competing phase is likelier than usual.", "Without spin–orbit coupling, the gap in r²SCAN of a compound of Pb, Bi or Po can be far wider than the real one, as it is in PbTe and Bi₂Te₃.", "With spin–orbit coupling a gap in r²SCAN is usually too narrow, so it needn't be nearer the real one than the gap without."], "structure": {"cell": {"a": 6.562, "c": 4.989}, "sites": [["Cs", "2d", "1/3", "2/3", 0.2981], ["Po", "1a", 0, 0, 0], ["F", "6i", 0.1596, 0.8404, 0.7694]], "relaxed_in": "r²SCAN", "starting_structure": "a guess, made by putting other elements into another crystal's structure, with its cell estimated from like compounds, by learned potentials and a fit to DFT's volumes"}, "values": {"r²SCAN_gap_without_the_coupling_eV": 5.11, "r²SCAN_gap_with_the_coupling_eV": 4.0, "valence_top_at": "K", "conduction_bottom_at": "A", "valence_spin_splitting_meV": 0, "valence_spin_splitting_coefficient_α_eV_Å": 0, "conduction_spin_splitting_meV": 0, "conduction_spin_splitting_coefficient_α_eV_Å": 0}, "ground_state": {"method": "r²SCAN", "program": "dft", "energy_above_hull_meV_per_atom": 0, "magnetic_order": "none"}, "notes_on_the_results": {"notes": ["Without the coupling, the conduction edge at A has three levels within 850 meV. With it, the second pair of levels there lies 2.00 eV higher than the first, and the third 2.46 eV higher. The closest fit to one threefold level has a split-off energy of 2.11 eV. That doesn't count as a value, since levels so far apart may be unrelated, and fit by chance.", "Without the coupling, the valence edge isn't a threefold level that lies clear of the other bands, so it gets no split-off energy."]}, "run_times": {"this_property": ["r²SCAN+SOC single point with band energies (9 atoms, 60 k-points, with a search for the band edges over many further k-points): 80 s on 16 vCPUs (Intel Xeon)."]}}